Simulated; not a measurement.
{"formula": "RuRh2", "space_group": "I4/mmm", "property": "Mössbauer parameters", "of": {"nucleus": "99Ru"}, "method": {"name": "r²SCAN", "program": "dft", "known_error": "In our tests its isomer shifts missed 11 measured ones by 0.06 mm/s on average, of a range of 1.9."}, "notes": ["The parameters are for atoms at rest. Velocities are for the γ ray of 89.4 keV. The coupling is eQVzz, for the excited level's tabulated quadrupole moment Q of +231 mb (Stone, IAEA, INDC(NDS)-0833, 2021).", "The isomer shift is against Ru metal, from the density at the nucleus by a straight line that is fitted to the measured shifts of 11 sites. Four of those are complex ions, which we calculated in salts of our own choice. We haven't compared this nucleus's calculated couplings with measured ones."], "structure": {"cell": {"a": 2.68, "c": 11.402}, "sites": [["Ru", "2a", 0, 0, 0], ["Rh", "4e", 0, 0, 0.3372]], "relaxed_in": "r²SCAN", "starting_structure": "a calculated one from the Alexandria database"}, "values": {"sites": {"Ru": {"isomer_shift_mm_per_s": -0.01, "quadrupole_coupling_mm_per_s": -0.08, "Vzz_1e21_V_per_m2": -1.04, "asymmetry": 0, "Vzz_axis": "along c"}}}, "ground_state": {"method": "r²SCAN", "program": "dft", "energy_above_hull_meV_per_atom": 9, "magnetic_order": "none"}, "notes_on_the_results": {"notes": ["By Löwdin's projections, Ru's d orbitals hold 7.15 electrons, and dxy + dx²−y² − (dxz + dyz)/2 − dz² is 0.00, with z along the axis of Vzz. These counts move charge from anions to cations, so they compare only between sites with like neighbours, and to about 0.03 electron. A positive imbalance makes Vzz more positive, but uneven p orbitals, which aren't counted, often outweigh it."]}, "run_times": {"this_property": ["r²SCAN single point with electric field gradients (3 atoms, 24,696 k-points): 10 s on 16 vCPUs (AMD EPYC).", "r²SCAN single point with electric field gradients (3 atoms, 9,000 k-points): 16 s on 4 vCPUs (AMD EPYC).", "r²SCAN single point (3 atoms, 5,400 k-points): 17 s on 4 vCPUs (AMD EPYC).", "Together these used 4.9 vCPU-minutes."]}}